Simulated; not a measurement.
{"formula": "C21H15N3O", "space_group": "P-1", "property": "orbital make-up of the electronic states", "method": {"name": "r²SCAN+rVV10, with Löwdin's projections of the states", "program": "our DFT code", "known_error": "In our tests on 61 crystals, our DFT code and VASP agreed within 0.05 eV on a centre and 1 point on a share nine times in ten, but another choice of orbitals often changes a share by 10 to 60% of itself, and typically moves a centre by 0.1 eV, or by 0.3 for an early metal's d and 0.7 for a metal's p."}, "notes": ["Our DFT code projects the states on free atoms' orbitals, made orthogonal by Löwdin's method, and our own script averages over energy, so counts and shares are approximate.", "A shell's centre is the mean energy of the middle 80% of its filled states, over all its element's atoms, and its marks are the means around their 10% and 90% points. Its count includes its share of the bonds, so a formally empty shell has one too.", "What a shell has below the lowest energy that is counted, as in the 2s bands of N, O and F, is left out, so its count can be short.", "Energies are from the valence-band top, and states are counted down to −12 eV. A shell may have gaps between its marks, so its centre is a mean and needn't be a level. Weight in a distant band can pull a mark far out, and the centre too.", "The shares of the highest filled and the lowest empty state are means over any states that are degenerate with them. Those within 0.3 eV can differ, since a flatter band nearby can outweigh that state.", "The rest of the states lies in shells that aren't named, such as most elements' outer s, or in no orbital, as between the atoms.", "The remaining notes are on the crystal's structure and ground state.", "In a crystal of molecules, the gap in r²SCAN+rVV10 was typically 35 to 45% narrower than by G₀W₀ in our tests."], "structure": {"cell": {"a": 5.912, "b": 10.843, "c": 12.153, "alpha": 78.02, "beta": 78.02, "gamma": 86.17}, "sites": [["C", "2i", 0.0125, 0.157, 0.2922], ["C", "2i", 0.0482, 0.323, 0.7474], ["C", "2i", 0.0517, 0.6812, 0.1328], ["C", "2i", 0.0605, 0.2186, 0.0544], ["C", "2i", 0.1309, 0.848, 0.8786], ["C", "2i", 0.1441, 0.1594, 0.463], ["C", "2i", 0.155, 0.8788, 0.7604], ["C", "2i", 0.2038, 0.224, 0.2255], ["C", "2i", 0.227, 0.2542, 0.1068], ["C", "2i", 0.251, 0.5517, 0.2997], ["C", "2i", 0.2576, 0.2473, 0.7437], ["C", "2i", 0.2784, 0.2029, 0.859], ["C", "2i", 0.321, 0.5664, 0.767], ["C", "2i", 0.3503, 0.5589, 0.1803], ["C", "2i", 0.3694, 0.4817, 0.3831], ["C", "2i", 0.3715, 0.9068, 0.2017], ["C", "2i", 0.391, 0.865, 0.3164], ["C", "2i", 0.4258, 0.2138, 0.6557], ["C", "2i", 0.42, 0.5756, 0.6497], ["C", "2i", 0.4344, 0.502, 0.8502], ["C", "2i", 0.4645, 0.1274, 0.8873], ["H", "2i", 0.0927, 0.119, 0.5537], ["H", "2i", 0.1468, 0.2621, 0.4503], ["H", "2i", 0.1535, 0.6105, 0.792], ["H", "2i", 0.2601, 0.8763, 0.9192], ["H", "2i", 0.2242, 0.966, 0.1817], ["H", "2i", 0.302, 0.9317, 0.708], ["H", "2i", 0.2612, 0.8931, 0.3842], ["H", "2i", 0.2876, 0.4756, 0.4726], ["H", "2i", 0.3165, 0.1222, 0.4308], ["H", "2i", 0.3349, 0.254, 0.2638], ["H", "2i", 0.3774, 0.3049, 0.0552], ["H", "2i", 0.3271, 0.6274, 0.5856], ["H", "2i", 0.3601, 0.4981, 0.9401], ["H", "2i", 0.4139, 0.2496, 0.567], ["H", "2i", 0.4814, 0.0977, 0.9759], ["O", "2i", 0.0236, 0.8779, 0.5918], ["N", "2i", 0.0481, 0.6123, 0.3352], ["N", "2i", 0.091, 0.246, 0.9329], ["N", "2i", 0.2448, 0.6244, 0.0952]], "relaxed_in": "r²SCAN+rVV10", "starting_structure": "a measured one from the Crystallography Open Database"}, "values": {"filled_shells": {"C 2p": {"electrons_per_atom": 2.7, "centre_eV": -5.11, "lower_mark_eV": -9.6, "upper_mark_eV": -1.2}, "H 1s": {"electrons_per_atom": 0.7, "centre_eV": -5.91, "lower_mark_eV": -9.8, "upper_mark_eV": -3.4}, "O 2p": {"electrons_per_atom": 4.2, "centre_eV": -4.84, "lower_mark_eV": -8.3, "upper_mark_eV": -1.3}, "N 2p": {"electrons_per_atom": 3.5, "centre_eV": -4.6, "lower_mark_eV": -10.0, "upper_mark_eV": -0.6}}, "shares_within_0.3_eV_of_the_valence_band_top_percent": {"C 2p": 64, "N 2p": 28, "O 2p": 5, "H 1s": 1, "the rest": 1}, "shares_within_0.3_eV_of_the_conduction_band_bottom_percent": {"C 2p": 62, "N 2p": 35, "the rest": 3}, "shares_of_the_highest_filled_state_percent": {"C 2p": 60, "N 2p": 31, "O 2p": 6, "H 1s": 1, "the rest": 2}, "shares_of_the_lowest_empty_state_percent": {"C 2p": 63, "N 2p": 33, "the rest": 4}}, "ground_state": {"method": "r²SCAN+rVV10", "program": "our DFT code", "energy_above_hull_meV_per_atom": 205, "magnetic_order": "none"}, "run_times": {"this_property": ["Our DFT code, r²SCAN+rVV10 single point with density of states (80 atoms, 45 k-points, 300-point k-mesh for the density of states): 8.7 min on 16 vCPUs (Intel Xeon)."]}}